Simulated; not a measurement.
{"formula": "VRh3Zn2", "space_group": "P4/mmm", "property": "Bader charges", "method": {"name": "r²SCAN, with Bader's analysis of the density", "program": "our DFT code", "known_error": "In our tests on over 100 crystals, our DFT code's and VASP's mean charges of an element differed by 0.01 e in the median, and by about 0.3 e at most, in perchlorates, where our DFT code's match a calculation with all the electrons."}, "notes": ["Sites are numbered by element in the order of the structure's list, and are given only where an element's atoms differ by 0.05 e or more.", "A Bader charge is not an oxidation state: in a salt it's usually smaller, and in an alloy it also counts how the atoms share the space.", "Our own script averages the atoms' charges, and gives any maximum of the density on a bond between two like atoms of a non-metal or metalloid to those atoms.", "Electrons between the atoms, as in an electride, count as an atom's unless the density has a maximum there.", "The remaining notes are on the crystal's structure and ground state.", "r²SCAN can give a metal moments that are too large, or that the real one lacks, and can choose the wrong order."], "caution": "The crystal's structure or ground state is in some doubt; see the notes after the results.", "values": {"mean_charges_e": {"V": 1.26, "Rh": -0.7, "Zn": 0.42}, "charges_of_unlike_sites_e": {"Rh1": -0.51, "Rh2": -0.79}, "mean_basin_volumes_Å3": {"V": 9.1, "Rh": 16.6, "Zn": 10.7}}, "structure": {"cell": {"a": 3.016, "c": 8.851}, "sites": [["V", "1a", 0, 0, 0], ["Rh", "1d", 0.5, 0.5, 0.5], ["Rh", "2h", 0.5, 0.5, 0.162], ["Zn", "2g", 0, 0, 0.3375]], "relaxed_in": "r²SCAN", "starting_structure": "a calculated one from the Alexandria database"}, "ground_state": {"method": "r²SCAN", "program": "our DFT code", "energy_above_hull_meV_per_atom": 38, "magnetic_order": "antiferromagnetic", "kind_of_order_is_decided_in_this_method": false}, "notes_on_the_results": {"notes": ["The remaining notes are on the crystal's structure and ground state.", "The crystal lies 38 meV per atom above another structure of this formula, one built by analogy with a form of Rh₃Zn₂Si, in space group Cmmm.", "The magnetic order is undecided, since the lowest states are too close to rank with confidence.", "In its magnetic order, a distortion strains the crystal by up to 2.8%, which is averaged out in the structure that is given."]}, "run_times": {"this_property": ["Our DFT code, r²SCAN single point with Bader charges (12 atoms, 576 k-points, spin-polarised): 41 s on 16 vCPUs (AMD EPYC)."]}}